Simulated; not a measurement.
{"formula": "MgTi2O2(PO4)2", "space_group": "P2_1/c", "property": "shifts of the vibrations at Γ with pressure", "method": {"name": "harmonic modes at Γ, from force constants by perturbation theory in r²SCAN, in cells with 2% less and more volume, with the shape and atoms relaxed", "program": "The DFT code, with our own scripts for the modes and their slopes", "known_error": "In our tests on 14 insulators without moments, half of 62 measured slopes, all under 10 cm⁻¹ per GPa, were met within 0.4, and nine in ten within 1.1."}, "notes": ["A Grüneisen parameter is −d ln ν/d ln V, and a slope is that times the frequency over the bulk modulus, both at zero pressure and 0 K.", "In our tests, two codes' Grüneisen parameters differed by up to 0.15 for lines above 170 cm⁻¹, and mostly by up to 0.4 for those from 90 to 150, and none under 90 was compared. For a line near 90 cm⁻¹ that pressure softens fast, they were −5.9 and −4.4.", "Polar modes are taken at their transverse frequencies.", "The cell's angles change too, so the axes' changes needn't add up to the volume's.", "The remaining notes are on the crystal's structure and ground state.", "In a wide-gap oxide of Ti, V, Nb, Ta, Mo or W, the gap in r²SCAN is typically 0 to 15% below the measured edge of absorption, by our tests."], "structure": {"cell": {"a": 7.36, "b": 7.404, "c": 7.323, "beta": 119.47}, "sites": [["Mg", "2a", 0, 0, 0], ["Ti", "4e", 0.2665, 0.2225, 0.793], ["P", "4e", 0.2444, 0.6216, 0.9947], ["O", "4e", 0.0593, 0.7481, 0.4134], ["O", "4e", 0.2139, 0.0034, 0.3136], ["O", "4e", 0.2313, 0.1607, 1.0015], ["O", "4e", 0.2592, 0.5083, 0.1768], ["O", "4e", 0.443, 0.7336, 0.0716]], "relaxed_in": "r²SCAN", "starting_structure": "a calculated one from the Materials Project"}, "values": {"highest_mode_slope_cm-1_per_GPa": 5.3, "highest_mode_gruneisen_parameter": 0.49, "least_gruneisen_parameter_of_modes_from_50_cm-1": null, "modes": [{"frequency_cm-1": 111, "symmetry": "Bg", "allowed_in": "Raman", "gruneisen_parameter": -2.1, "slope_cm-1_per_GPa": -2.2, "kinetic_energy_and_motion": "O 91%; turns PO₄ groups"}, {"frequency_cm-1": 128, "symmetry": "Au", "allowed_in": "infrared", "gruneisen_parameter": -1.1, "slope_cm-1_per_GPa": -1.3, "kinetic_energy_and_motion": "O 68%, Mg 17%"}, {"frequency_cm-1": 129, "symmetry": "Ag", "allowed_in": "Raman", "gruneisen_parameter": null, "slope_cm-1_per_GPa": null, "kinetic_energy_and_motion": "O 79%; turns PO₄ groups"}, {"frequency_cm-1": 144, "symmetry": "Au", "allowed_in": "infrared", "gruneisen_parameter": -0.8, "slope_cm-1_per_GPa": -1.1, "kinetic_energy_and_motion": "O 71%, Ti 20%; turns PO₄ groups"}, {"frequency_cm-1": 150, "symmetry": "Bu", "allowed_in": "infrared", "gruneisen_parameter": -0.4, "slope_cm-1_per_GPa": -0.5, "kinetic_energy_and_motion": "O 66%, Ti 28%; turns PO₄ groups"}, {"frequency_cm-1": 153, "symmetry": "Ag", "allowed_in": "Raman", "gruneisen_parameter": -0.3, "slope_cm-1_per_GPa": -0.4, "kinetic_energy_and_motion": "O 60%, Ti 22%, P 18%"}, {"frequency_cm-1": 154, "symmetry": "Bg", "allowed_in": "Raman", "gruneisen_parameter": 0.1, "slope_cm-1_per_GPa": 0.1, "kinetic_energy_and_motion": "O 69%, Ti 17%"}, {"frequency_cm-1": 154, "symmetry": "Ag", "allowed_in": "Raman", "gruneisen_parameter": 0.7, "slope_cm-1_per_GPa": 1.0, "kinetic_energy_and_motion": "O 63%, Ti 28%"}, {"frequency_cm-1": 174, "symmetry": "Au", "allowed_in": "infrared", "gruneisen_parameter": 1.37, "slope_cm-1_per_GPa": 2.2, "kinetic_energy_and_motion": "O 41%, Mg 24%, Ti 20%"}, {"frequency_cm-1": 187, "symmetry": "Bg", "allowed_in": "Raman", "gruneisen_parameter": -0.74, "slope_cm-1_per_GPa": -1.3, "kinetic_energy_and_motion": "O 74%, Ti 18%"}, {"frequency_cm-1": 189, "symmetry": "Ag", "allowed_in": "Raman", "gruneisen_parameter": -0.04, "slope_cm-1_per_GPa": -0.1, "kinetic_energy_and_motion": "Ti 47%, O 44%"}, {"frequency_cm-1": 196, "symmetry": "Bu", "allowed_in": "infrared", "gruneisen_parameter": -0.41, "slope_cm-1_per_GPa": -0.8, "kinetic_energy_and_motion": "O 77%; turns PO₄ groups"}, {"frequency_cm-1": 211, "symmetry": "Bg", "allowed_in": "Raman", "gruneisen_parameter": 0.59, "slope_cm-1_per_GPa": 1.2, "kinetic_energy_and_motion": "O 68%, P 16%, Ti 16%"}, {"frequency_cm-1": 216, "symmetry": "Ag", "allowed_in": "Raman", "gruneisen_parameter": 0.21, "slope_cm-1_per_GPa": 0.4, "kinetic_energy_and_motion": "O 73%, P 18%; shifts PO₄ groups"}, {"frequency_cm-1": 223, "symmetry": "Au", "allowed_in": "infrared", "gruneisen_parameter": 0.86, "slope_cm-1_per_GPa": 1.8, "kinetic_energy_and_motion": "O 77%; turns PO₄ groups"}, {"frequency_cm-1": 227, "symmetry": "Bg", "allowed_in": "Raman", "gruneisen_parameter": 0.85, "slope_cm-1_per_GPa": 1.8, "kinetic_energy_and_motion": "O 70%, Ti 25%"}, {"frequency_cm-1": 232, "symmetry": "Bu", "allowed_in": "infrared", "gruneisen_parameter": 0.47, "slope_cm-1_per_GPa": 1.0, "kinetic_energy_and_motion": "O 58%, Ti 22%"}, {"frequency_cm-1": 237, "symmetry": "Au", "allowed_in": "infrared", "gruneisen_parameter": 0.08, "slope_cm-1_per_GPa": 0.2, "kinetic_energy_and_motion": "O 57%, Mg 22%"}, {"frequency_cm-1": 248, "symmetry": "Ag", "allowed_in": "Raman", "gruneisen_parameter": -0.12, "slope_cm-1_per_GPa": -0.3, "kinetic_energy_and_motion": "O 50%, Ti 48%"}, {"frequency_cm-1": 249, "symmetry": "Bu", "allowed_in": "infrared", "gruneisen_parameter": -0.48, "slope_cm-1_per_GPa": -1.1, "kinetic_energy_and_motion": "O 51%, Mg 29%, Ti 18%"}, {"frequency_cm-1": 253, "symmetry": "Bu", "allowed_in": "infrared", "gruneisen_parameter": 1.27, "slope_cm-1_per_GPa": 3.0, "kinetic_energy_and_motion": "O 43%, Mg 42%"}, {"frequency_cm-1": 265, "symmetry": "Au", "allowed_in": "infrared", "gruneisen_parameter": 0.17, "slope_cm-1_per_GPa": 0.4, "kinetic_energy_and_motion": "O 67%, Mg 25%"}, {"frequency_cm-1": 273, "symmetry": "Bg", "allowed_in": "Raman", "gruneisen_parameter": 0.43, "slope_cm-1_per_GPa": 1.1, "kinetic_energy_and_motion": "O 75%, P 17%"}, {"frequency_cm-1": 273, "symmetry": "Ag", "allowed_in": "Raman", "gruneisen_parameter": 0.99, "slope_cm-1_per_GPa": 2.5, "kinetic_energy_and_motion": "O 82%, Ti 17%"}, {"frequency_cm-1": 275, "symmetry": "Au", "allowed_in": "infrared", "gruneisen_parameter": 1.55, "slope_cm-1_per_GPa": 4.0, "kinetic_energy_and_motion": "Mg 54%, O 24%, Ti 20%"}, {"frequency_cm-1": 284, "symmetry": "Bu", "allowed_in": "infrared", "gruneisen_parameter": 0.23, "slope_cm-1_per_GPa": 0.6, "kinetic_energy_and_motion": "O 49%, Mg 27%, Ti 16%"}, {"frequency_cm-1": 289, "symmetry": "Bg", "allowed_in": "Raman", "gruneisen_parameter": 2.05, "slope_cm-1_per_GPa": 5.5, "kinetic_energy_and_motion": "O 57%, Ti 39%"}, {"frequency_cm-1": 299, "symmetry": "Bu", "allowed_in": "infrared", "gruneisen_parameter": 0.03, "slope_cm-1_per_GPa": 0.1, "kinetic_energy_and_motion": "O 73%, Ti 16%"}, {"frequency_cm-1": 314, "symmetry": "Ag", "allowed_in": "Raman", "gruneisen_parameter": 0.74, "slope_cm-1_per_GPa": 2.2, "kinetic_energy_and_motion": "O 67%, P 22%; shifts PO₄ groups"}, {"frequency_cm-1": 326, "symmetry": "Au", "allowed_in": "infrared", "gruneisen_parameter": 1.33, "slope_cm-1_per_GPa": 4.0, "kinetic_energy_and_motion": "O 59%, Ti 26%"}, {"frequency_cm-1": 327, "symmetry": "Bg", "allowed_in": "Raman", "gruneisen_parameter": 1.88, "slope_cm-1_per_GPa": 5.7, "kinetic_energy_and_motion": "O 70%, Ti 21%"}, {"frequency_cm-1": 328, "symmetry": "Bu", "allowed_in": "infrared", "gruneisen_parameter": 0.76, "slope_cm-1_per_GPa": 2.3, "kinetic_energy_and_motion": "O 64%, Ti 31%"}, {"frequency_cm-1": 330, "symmetry": "Au", "allowed_in": "infrared", "gruneisen_parameter": 0.67, "slope_cm-1_per_GPa": 2.1, "kinetic_energy_and_motion": "O 81%"}, {"frequency_cm-1": 345, "symmetry": "Ag", "allowed_in": "Raman", "gruneisen_parameter": 0.54, "slope_cm-1_per_GPa": 1.7, "kinetic_energy_and_motion": "O 87%"}, {"frequency_cm-1": 346, "symmetry": "Bg", "allowed_in": "Raman", "gruneisen_parameter": 0.5, "slope_cm-1_per_GPa": 1.6, "kinetic_energy_and_motion": "O 68%, Ti 29%"}, {"frequency_cm-1": 347, "symmetry": "Bu", "allowed_in": "infrared", "gruneisen_parameter": 0.23, "slope_cm-1_per_GPa": 0.7, "kinetic_energy_and_motion": "O 57%, Mg 34%"}, {"frequency_cm-1": 357, "symmetry": "Bu", "allowed_in": "infrared", "gruneisen_parameter": 1.56, "slope_cm-1_per_GPa": 5.2, "kinetic_energy_and_motion": "O 63%, Ti 34%"}, {"frequency_cm-1": 361, "symmetry": "Au", "allowed_in": "infrared", "gruneisen_parameter": 1.78, "slope_cm-1_per_GPa": 6.0, "kinetic_energy_and_motion": "O 79%"}, {"frequency_cm-1": 361, "symmetry": "Ag", "allowed_in": "Raman", "gruneisen_parameter": 0.71, "slope_cm-1_per_GPa": 2.4, "kinetic_energy_and_motion": "O 82%"}, {"frequency_cm-1": 375, "symmetry": "Bu", "allowed_in": "infrared", "gruneisen_parameter": 1.6, "slope_cm-1_per_GPa": 5.6, "kinetic_energy_and_motion": "O 61%, Mg 26%"}, {"frequency_cm-1": 375, "symmetry": "Ag", "allowed_in": "Raman", "gruneisen_parameter": 1.15, "slope_cm-1_per_GPa": 4.0, "kinetic_energy_and_motion": "O 63%, Ti 34%"}, {"frequency_cm-1": 381, "symmetry": "Au", "allowed_in": "infrared", "gruneisen_parameter": 0.9, "slope_cm-1_per_GPa": 3.2, "kinetic_energy_and_motion": "O 71%, Mg 15%"}, {"frequency_cm-1": 385, "symmetry": "Bg", "allowed_in": "Raman", "gruneisen_parameter": 0.75, "slope_cm-1_per_GPa": 2.7, "kinetic_energy_and_motion": "O 92%"}, {"frequency_cm-1": 396, "symmetry": "Bu", "allowed_in": "infrared", "gruneisen_parameter": 0.48, "slope_cm-1_per_GPa": 1.8, "kinetic_energy_and_motion": "O 75%, Mg 17%"}, {"frequency_cm-1": 398, "symmetry": "Bg", "allowed_in": "Raman", "gruneisen_parameter": 1.69, "slope_cm-1_per_GPa": 6.3, "kinetic_energy_and_motion": "O 69%, Ti 25%"}, {"frequency_cm-1": 402, "symmetry": "Ag", "allowed_in": "Raman", "gruneisen_parameter": 0.36, "slope_cm-1_per_GPa": 1.3, "kinetic_energy_and_motion": "O 96%; bends PO₄ groups"}, {"frequency_cm-1": 403, "symmetry": "Au", "allowed_in": "infrared", "gruneisen_parameter": 1.17, "slope_cm-1_per_GPa": 4.4, "kinetic_energy_and_motion": "O 47%, Ti 38%"}, {"frequency_cm-1": 414, "symmetry": "Bu", "allowed_in": "infrared", "gruneisen_parameter": 1.0, "slope_cm-1_per_GPa": 3.9, "kinetic_energy_and_motion": "Mg 53%, O 46%"}, {"frequency_cm-1": 429, "symmetry": "Bg", "allowed_in": "Raman", "gruneisen_parameter": 0.3, "slope_cm-1_per_GPa": 1.2, "kinetic_energy_and_motion": "O 63%, Ti 36%"}, {"frequency_cm-1": 440, "symmetry": "Au", "allowed_in": "infrared", "gruneisen_parameter": 1.24, "slope_cm-1_per_GPa": 5.1, "kinetic_energy_and_motion": "O 62%, Ti 23%"}, {"frequency_cm-1": 448, "symmetry": "Ag", "allowed_in": "Raman", "gruneisen_parameter": 0.3, "slope_cm-1_per_GPa": 1.3, "kinetic_energy_and_motion": "O 94%; bends PO₄ groups"}, {"frequency_cm-1": 463, "symmetry": "Au", "allowed_in": "infrared", "gruneisen_parameter": 1.08, "slope_cm-1_per_GPa": 4.7, "kinetic_energy_and_motion": "Mg 47%, O 27%, Ti 24%"}, {"frequency_cm-1": 474, "symmetry": "Au", "allowed_in": "infrared", "gruneisen_parameter": 0.19, "slope_cm-1_per_GPa": 0.9, "kinetic_energy_and_motion": "O 77%; bends PO₄ groups"}, {"frequency_cm-1": 483, "symmetry": "Bg", "allowed_in": "Raman", "gruneisen_parameter": 0.56, "slope_cm-1_per_GPa": 2.5, "kinetic_energy_and_motion": "O 74%, Ti 18%; bends PO₄ groups"}, {"frequency_cm-1": 497, "symmetry": "Bu", "allowed_in": "infrared", "gruneisen_parameter": 0.3, "slope_cm-1_per_GPa": 1.4, "kinetic_energy_and_motion": "O 75%; bends PO₄ groups"}, {"frequency_cm-1": 550, "symmetry": "Au", "allowed_in": "infrared", "gruneisen_parameter": 0.31, "slope_cm-1_per_GPa": 1.6, "kinetic_energy_and_motion": "O 63%, P 31%; bends PO₄ groups"}, {"frequency_cm-1": 576, "symmetry": "Bg", "allowed_in": "Raman", "gruneisen_parameter": 0.16, "slope_cm-1_per_GPa": 0.9, "kinetic_energy_and_motion": "O 69%, P 31%; bends PO₄ groups"}, {"frequency_cm-1": 581, "symmetry": "Ag", "allowed_in": "Raman", "gruneisen_parameter": 0.24, "slope_cm-1_per_GPa": 1.3, "kinetic_energy_and_motion": "O 74%, P 22%; bends PO₄ groups"}, {"frequency_cm-1": 589, "symmetry": "Bu", "allowed_in": "infrared", "gruneisen_parameter": 0.42, "slope_cm-1_per_GPa": 2.3, "kinetic_energy_and_motion": "O 62%, P 19%; bends PO₄ groups"}, {"frequency_cm-1": 608, "symmetry": "Bu", "allowed_in": "infrared", "gruneisen_parameter": 0.46, "slope_cm-1_per_GPa": 2.6, "kinetic_energy_and_motion": "O 54%, P 37%; bends PO₄ groups"}, {"frequency_cm-1": 616, "symmetry": "Ag", "allowed_in": "Raman", "gruneisen_parameter": 0.29, "slope_cm-1_per_GPa": 1.7, "kinetic_energy_and_motion": "O 61%, P 28%; bends PO₄ groups"}, {"frequency_cm-1": 620, "symmetry": "Bg", "allowed_in": "Raman", "gruneisen_parameter": 0.57, "slope_cm-1_per_GPa": 3.3, "kinetic_energy_and_motion": "O 72%, P 25%; bends PO₄ groups"}, {"frequency_cm-1": 621, "symmetry": "Au", "allowed_in": "infrared", "gruneisen_parameter": 0.61, "slope_cm-1_per_GPa": 3.5, "kinetic_energy_and_motion": "O 63%, P 28%; bends PO₄ groups"}, {"frequency_cm-1": 629, "symmetry": "Bu", "allowed_in": "infrared", "gruneisen_parameter": 0.51, "slope_cm-1_per_GPa": 3.0, "kinetic_energy_and_motion": "O 62%, P 25%; bends PO₄ groups"}, {"frequency_cm-1": 632, "symmetry": "Ag", "allowed_in": "Raman", "gruneisen_parameter": 0.52, "slope_cm-1_per_GPa": 3.1, "kinetic_energy_and_motion": "O 59%, P 28%; bends PO₄ groups"}, {"frequency_cm-1": 637, "symmetry": "Au", "allowed_in": "infrared", "gruneisen_parameter": 0.46, "slope_cm-1_per_GPa": 2.8, "kinetic_energy_and_motion": "O 60%, P 30%; bends PO₄ groups"}, {"frequency_cm-1": 639, "symmetry": "Bg", "allowed_in": "Raman", "gruneisen_parameter": 0.53, "slope_cm-1_per_GPa": 3.2, "kinetic_energy_and_motion": "O 59%, P 31%; bends PO₄ groups"}, {"frequency_cm-1": 697, "symmetry": "Bu", "allowed_in": "infrared", "gruneisen_parameter": -0.6, "slope_cm-1_per_GPa": -3.9, "kinetic_energy_and_motion": "O 84%; stretches Ti–O"}, {"frequency_cm-1": 698, "symmetry": "Ag", "allowed_in": "Raman", "gruneisen_parameter": -0.66, "slope_cm-1_per_GPa": -4.3, "kinetic_energy_and_motion": "O 83%; stretches Ti–O"}, {"frequency_cm-1": 848, "symmetry": "Bg", "allowed_in": "Raman", "gruneisen_parameter": 0.07, "slope_cm-1_per_GPa": 0.6, "kinetic_energy_and_motion": "O 71%, Ti 24%; stretches Ti–O"}, {"frequency_cm-1": 850, "symmetry": "Au", "allowed_in": "infrared", "gruneisen_parameter": 0.07, "slope_cm-1_per_GPa": 0.5, "kinetic_energy_and_motion": "O 72%, Ti 24%; stretches Ti–O"}, {"frequency_cm-1": 990, "symmetry": "Ag", "allowed_in": "Raman", "gruneisen_parameter": 0.58, "slope_cm-1_per_GPa": 5.3, "kinetic_energy_and_motion": "O 62%, P 37%; stretches P–O antisymmetrically"}, {"frequency_cm-1": 993, "symmetry": "Au", "allowed_in": "infrared", "gruneisen_parameter": 0.58, "slope_cm-1_per_GPa": 5.4, "kinetic_energy_and_motion": "O 64%, P 36%; stretches P–O antisymmetrically"}, {"frequency_cm-1": 1000, "symmetry": "Bg", "allowed_in": "Raman", "gruneisen_parameter": 0.75, "slope_cm-1_per_GPa": 7.0, "kinetic_energy_and_motion": "O 68%, P 31%; stretches P–O antisymmetrically"}, {"frequency_cm-1": 1002, "symmetry": "Bu", "allowed_in": "infrared", "gruneisen_parameter": 0.67, "slope_cm-1_per_GPa": 6.3, "kinetic_energy_and_motion": "O 62%, P 37%; stretches P–O antisymmetrically"}, {"frequency_cm-1": 1009, "symmetry": "Ag", "allowed_in": "Raman", "gruneisen_parameter": 0.73, "slope_cm-1_per_GPa": 6.9, "kinetic_energy_and_motion": "O 64%, P 36%; stretches P–O antisymmetrically"}, {"frequency_cm-1": 1018, "symmetry": "Au", "allowed_in": "infrared", "gruneisen_parameter": 0.72, "slope_cm-1_per_GPa": 6.8, "kinetic_energy_and_motion": "O 63%, P 36%; stretches P–O antisymmetrically"}, {"frequency_cm-1": 1040, "symmetry": "Bu", "allowed_in": "infrared", "gruneisen_parameter": 0.7, "slope_cm-1_per_GPa": 6.8, "kinetic_energy_and_motion": "O 68%, P 31%; stretches P–O antisymmetrically"}, {"frequency_cm-1": 1043, "symmetry": "Bg", "allowed_in": "Raman", "gruneisen_parameter": 0.41, "slope_cm-1_per_GPa": 4.0, "kinetic_energy_and_motion": "O 79%, P 20%; stretches P–O"}, {"frequency_cm-1": 1051, "symmetry": "Bu", "allowed_in": "infrared", "gruneisen_parameter": 0.47, "slope_cm-1_per_GPa": 4.7, "kinetic_energy_and_motion": "O 92%; stretches P–O"}, {"frequency_cm-1": 1052, "symmetry": "Au", "allowed_in": "infrared", "gruneisen_parameter": 0.65, "slope_cm-1_per_GPa": 6.4, "kinetic_energy_and_motion": "O 90%; stretches P–O"}, {"frequency_cm-1": 1057, "symmetry": "Ag", "allowed_in": "Raman", "gruneisen_parameter": 0.72, "slope_cm-1_per_GPa": 7.1, "kinetic_energy_and_motion": "O 71%, P 28%; stretches P–O"}, {"frequency_cm-1": 1072, "symmetry": "Ag", "allowed_in": "Raman", "gruneisen_parameter": 0.48, "slope_cm-1_per_GPa": 4.8, "kinetic_energy_and_motion": "O 87%; stretches P–O"}, {"frequency_cm-1": 1076, "symmetry": "Bg", "allowed_in": "Raman", "gruneisen_parameter": 0.67, "slope_cm-1_per_GPa": 6.8, "kinetic_energy_and_motion": "O 74%, P 24%; stretches P–O"}, {"frequency_cm-1": 1133, "symmetry": "Bg", "allowed_in": "Raman", "gruneisen_parameter": 0.52, "slope_cm-1_per_GPa": 5.5, "kinetic_energy_and_motion": "O 68%, P 31%; stretches P–O antisymmetrically"}, {"frequency_cm-1": 1141, "symmetry": "Au", "allowed_in": "infrared", "gruneisen_parameter": 0.48, "slope_cm-1_per_GPa": 5.1, "kinetic_energy_and_motion": "O 70%, P 30%; stretches P–O antisymmetrically"}, {"frequency_cm-1": 1161, "symmetry": "Bu", "allowed_in": "infrared", "gruneisen_parameter": 0.49, "slope_cm-1_per_GPa": 5.3, "kinetic_energy_and_motion": "O 66%, P 34%; stretches P–O antisymmetrically"}], "bulk_modulus_GPa": 107, "percent_change_of_axes_for_1_percent_of_volume": {"a": 0.19, "b": 0.43, "c": 0.49}}, "ground_state": {"method": "r²SCAN", "program": "dft", "energy_above_hull_meV_per_atom": 0, "magnetic_order": "none"}, "notes_on_the_results": {"notes": ["The line at 129 cm⁻¹ moves too unevenly on the two sides to have a single slope. Squeezing and stretching give Grüneisen parameters of 1.51 and 0.21. Any other figure for such a line is the mean of the two sides', and counts as no value.", "A separate calculation of its harmonic spectrum, by frozen waves, found no imaginary mode at its own wavevectors."]}, "run_times": {"this_property": ["r²SCAN relaxation in a fixed cell, 9 runs (30 atoms, 5×5×5 k-mesh): from 24 s (3 steps) to 45 s (6 steps) on 16 vCPUs (AMD EPYC), summing to 5.3 min.", "r²SCAN DFPT Γ-point phonons with their ground state, 3 runs (30 atoms, 36 k-points): 56 to 73 s each on 16 vCPUs, summing to 3.2 min.", "Together these used 2.2 vCPU-hours."]}}